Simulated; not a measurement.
{"material": "amorphous SiO₂/largely crystalline HfO₂ with an oxide layer of 75% Ag and 25% C", "family": "dipole layers between amorphous silica and largely crystalline hafnia", "design": {"dopant": "C", "codopant": "Ag", "share": 75}, "added_cations_1e14_per_cm2": {"Ag": 5.44, "C": 1.81}, "method": "Learned potentials made this structure. NEP89 quenched the two films, and PET-MAD relaxed them, and then, with every mass set to 25 u, melted the middle of the stack at 5000 K, held it at 3200 K for 4.5 ps, cooled it to 1400 K in 9 ps and then to 100 K, and relaxed it. r²SCAN at 500 eV (PAW, Γ point, dipole correction) then relaxed it for up to 12 steps, towards 0.12 eV/Å. Atoms tagged 0 stayed where the potentials put them, and those tagged 2 moved as one body. The undoped stacks' and crystalline oxides' values were calculated beforehand in the DFT code, with the same PAW files. A threshold shift is the vacuum step of a blank, which is the same stack with a layer of HfO₂, less this stack's. In trials with C alone, no chain of bonds joined the silica to the hafnia in 12 of 16 cells. The shift of such a cell is that of two separate faces with the oxide between them, and not of a bonded gate stack. About half of the carbon was free CO₂.", "check_against_measurements": "This method missed its check: for six elements, differences between mean shifts were 0.32 V off, where 0.25 was allowed and predicting no change gives 0.44. That supports a large change's direction, and not its size. The other quantities are unchecked. No measured shift was compared for Ag. No measured shift was compared for C.", "limits": "There is no silicon channel, gate metal or fixed charge, and the layer was put at the interface by hand. The potentials have no explicit long-range electrostatics. PET-MAD's energies favour large dipoles more than r²SCAN's do, so it probably exaggerates differences between layers. The slab's free faces can set its gap. The melt's height is fixed by an assumed volume for each oxide, which the added thickness mostly repeats.", "note": "This is one small glass. Its step scatters from glass to glass by 0.6 to 1.2 V, depending on the layer, so only the mean of many is a prediction. A state's shares are as the DFT code divides it among the atoms, and another division would give other shares.", "zero_of_the_shifts": "The blank only adds HfO₂ to HfO₂, which should shift nothing, yet its vacuum step lies 0.26 ± 0.05 V from that of the stack with no layer, for an unknown cause. So the zero of these shifts is unsure by about that much, and those from the blank were mostly more negative than the measured ones.", "threshold_shift_of_all_cells_V": {"mean": -0.906, "standard_error": 0.093, "cells": 125, "mean_from_the_stack_with_no_layer": -0.631}, "r2SCAN": {"vacuum_step_hafnia_less_silica_eV": 1.147, "slab_gap_eV": 1.992, "highest_filled_state_shares": {"O": 0.57, "Si": 0.0, "Hf": 0.03, "Ag": 0.4, "C": 0.0}, "lowest_empty_state_shares": {"O": 0.46, "Si": 0.08, "Hf": 0.0, "Ag": 0.45, "C": 0.0}, "threshold_shift_V": -2.564, "largest_force_left_eV_per_angstrom": 0.117, "dopants": {"Ag": {"effective_coordination_number": 3.37, "oxygen_bond_angstrom": 2.355, "share_of_its_oxygens_on_Si": 0.56, "share_of_its_oxygens_on_Hf": 0.56}, "C": {"effective_coordination_number": 2.87, "oxygen_bond_angstrom": 1.277, "share_of_its_oxygens_on_Si": 0.17, "share_of_its_oxygens_on_Hf": 0.83}}, "Si_O_Si_bridges": 43, "oxygens_on_one_Si": 10, "O_O_bonds": 0}, "structure_from_the_learned_potentials": {"cell_angstrom": [10.5, 10.5, 29.0], "elements": "O O O O O O Si O O O O O Si Si O O Si O O Si O O Si Si O O O Si O Si Si O O O O O Si O O O Si O O Si Si Si O Si Si Si Si Si O O Si Si O O O O O Si O O Si O O O O O O O Hf O Hf Hf O Hf Hf Hf O Hf O O O O O O O Hf Hf O Hf Hf O O O O Hf O O O Hf O O O O Hf O O O O O Hf O O O Hf Hf Hf O Hf O O O Hf Hf O O O O O O O O O O Hf Hf O O O Hf O O Ag Ag C O O Ag O Ag Ag O C O O Ag", "tags": "110111010000111101000011111101010110011010100010111110011111100110000001211121212222122121212111212211212112111221112111122221221122122221211122111111111111111", "positions_angstrom": [[8.608, 0.361, 11.073], [6.594, 1.534, 11.96], [5.738, 10.232, 6.347], [9.419, 0.16, 16.539], [6.167, 7.201, 13.758], [1.755, 5.156, 13.899], [6.43, 6.566, 7.576], [4.008, 5.201, 10.577], [1.25, 0.537, 7.46], [0.655, 1.933, 5.34], [3.642, 8.702, 6.786], [6.142, 5.999, 9.097], [8.278, 4.333, 12.768], [4.897, 6.424, 10.056], [10.08, 1.362, 9.131], [4.285, 2.015, 13.094], [0.728, 7.141, 7.977], [2.309, 2.131, 9.337], [9.621, 7.134, 5.43], [8.644, 1.46, 8.315], [10.139, 5.967, 7.734], [3.02, 0.403, 5.668], [6.832, 7.134, 12.314], [2.928, 9.886, 12.009], [9.402, 9.934, 13.357], [2.308, 8.368, 11.918], [7.873, 8.333, 11.908], [0.313, 5.844, 13.662], [0.461, 9.756, 5.235], [5.052, 1.173, 11.94], [0.999, 1.764, 8.497], [5.578, 7.251, 11.258], [2.16, 6.698, 7.324], [1.042, 7.227, 9.618], [8.574, 3.129, 11.724], [4.944, 6.432, 6.861], [1.363, 0.512, 5.844], [7.741, 2.22, 9.456], [7.583, 5.653, 12.13], [7.773, 0.113, 8.089], [3.441, 0.965, 9.59], [8.379, 9.39, 5.918], [8.449, 8.238, 15.529], [7.14, 9.61, 6.975], [4.124, 10.233, 6.725], [3.674, 7.267, 7.496], [1.95, 4.533, 16.5], [10.28, 2.947, 6.325], [0.909, 7.771, 11.18], [9.014, 9.506, 11.879], [3.225, 1.394, 14.219], [7.908, 1.816, 11.04], [4.111, 4.674, 14.806], [0.056, 8.493, 7.381], [9.87, 8.713, 5.928], [2.569, 4.283, 15.052], [3.93, 0.841, 15.514], [0.436, 6.628, 12.223], [2.245, 2.66, 14.645], [9.666, 4.719, 13.475], [10.323, 8.945, 11.087], [9.252, 5.818, 6.378], [8.962, 2.128, 6.863], [4.579, 1.665, 10.461], [9.304, 7.017, 16.098], [9.746, 4.379, 5.734], [3.961, 7.389, 9.091], [6.796, 8.162, 7.639], [7.65, 5.815, 6.783], [4.055, 0.388, 8.218], [0.745, 3.134, 7.64], [2.585, 10.428, 10.498], [5.164, 6.704, 22.235], [8.351, 5.723, 16.365], [3.369, 2.834, 19.579], [8.437, 5.73, 18.494], [5.163, 2.82, 23.708], [8.586, 0.547, 18.309], [3.413, 4.116, 23.338], [10.254, 3.166, 19.648], [1.664, 2.82, 23.711], [6.915, 9.367, 23.336], [10.414, 0.337, 21.95], [6.914, 2.866, 21.754], [6.268, 2.55, 15.499], [5.166, 8.072, 23.706], [5.163, 0.012, 23.76], [6.888, 7.228, 18.155], [3.412, 2.865, 21.753], [5.201, 6.033, 18.424], [3.414, 9.366, 23.336], [8.565, 1.684, 20.118], [6.911, 4.116, 23.338], [1.639, 5.429, 18.35], [5.263, 6.913, 20.112], [1.305, 6.663, 19.957], [3.414, 0.338, 21.946], [9.867, 7.294, 17.65], [8.662, 6.702, 22.236], [10.417, 8.116, 21.75], [1.391, 9.421, 19.46], [8.554, 4.234, 19.94], [10.414, 9.364, 23.337], [2.036, 1.404, 20.124], [3.415, 5.589, 21.949], [6.688, 10.017, 17.977], [5.193, 2.211, 20.186], [1.663, 6.702, 22.234], [1.623, 3.918, 19.725], [7.063, 1.95, 17.92], [7.195, 3.773, 13.917], [8.664, 8.071, 23.707], [8.663, 0.013, 23.765], [6.701, 8.645, 19.619], [2.109, 7.397, 17.51], [3.436, 9.199, 17.583], [10.415, 2.864, 21.756], [5.563, 0.876, 16.819], [10.438, 8.159, 19.587], [6.976, 2.974, 19.656], [10.224, 1.848, 18.226], [5.165, 1.453, 22.236], [3.415, 8.115, 21.751], [1.663, 5.262, 23.761], [5.163, 5.262, 23.763], [8.366, 10.158, 15.021], [1.664, 1.452, 22.238], [8.665, 2.821, 23.711], [3.691, 4.701, 18.639], [6.582, 4.613, 18.46], [8.66, 5.262, 23.764], [6.912, 5.588, 21.948], [8.724, 9.443, 19.518], [6.917, 8.117, 21.75], [1.663, 8.07, 23.705], [6.916, 0.34, 21.948], [1.665, 0.011, 23.764], [3.19, 10.24, 19.463], [10.413, 4.116, 23.34], [3.854, 1.301, 18.219], [5.005, 9.618, 19.971], [8.72, 6.911, 20.106], [8.666, 1.453, 22.239], [10.411, 5.588, 21.95], [6.426, 10.366, 15.334], [2.323, 4.617, 9.299], [6.19, 5.346, 15.543], [3.22, 7.967, 17.377], [10.261, 4.735, 18.241], [2.396, 0.256, 13.292], [6.022, 8.169, 15.86], [4.238, 7.217, 16.999], [0.777, 2.001, 16.349], [4.28, 4.528, 12.601], [4.568, 10.103, 12.098], [7.216, 2.636, 14.677], [10.473, 6.737, 14.968], [8.154, 1.831, 14.49], [3.919, 7.048, 13.625]]}, "structure_after_r2SCAN": {"cell_angstrom": [10.5, 10.5, 29.0], "elements": "O O O O O O Si O O O O O Si Si O O Si O O Si O O Si Si O O O Si O Si Si O O O O O Si O O O Si O O Si Si Si O Si Si Si Si Si O O Si Si O O O O O Si O O Si O O O O O O O Hf O Hf Hf O Hf Hf Hf O Hf O O O O O O O Hf Hf O Hf Hf O O O O Hf O O O Hf O O O O Hf O O O O O Hf O O O Hf Hf Hf O Hf O O O Hf Hf O O O O O O O O O O Hf Hf O O O Hf O O Ag Ag C O O Ag O Ag Ag O C O O Ag", "tags": "110111010000111101000011111101010110011010100010111110011111100110000001211121212222122121212111212211212112111221112111122221221122122221211122111111111111111", "positions_angstrom": [[8.544, 0.348, 10.939], [6.583, 1.535, 11.926], [5.738, 10.232, 6.347], [9.347, 0.173, 16.437], [6.25, 7.158, 13.696], [1.732, 5.149, 13.763], [6.43, 6.566, 7.576], [4.046, 5.213, 10.59], [1.25, 0.537, 7.46], [0.655, 1.933, 5.34], [3.642, 8.702, 6.786], [6.142, 5.999, 9.097], [8.263, 4.356, 12.663], [4.91, 6.446, 10.061], [10.08, 1.373, 9.125], [4.25, 2.02, 13.026], [0.728, 7.141, 7.977], [2.304, 2.135, 9.336], [9.621, 7.134, 5.43], [8.644, 1.46, 8.315], [10.139, 5.967, 7.734], [3.02, 0.403, 5.668], [6.872, 7.145, 12.241], [2.913, 9.869, 11.952], [9.423, 10.064, 13.233], [2.294, 8.359, 11.866], [7.911, 8.348, 11.85], [0.29, 5.849, 13.579], [0.461, 9.756, 5.235], [5.043, 1.16, 11.915], [0.999, 1.764, 8.497], [5.602, 7.318, 11.212], [2.16, 6.698, 7.324], [1.045, 7.22, 9.596], [8.572, 3.129, 11.644], [4.944, 6.432, 6.861], [1.363, 0.512, 5.844], [7.715, 2.247, 9.404], [7.603, 5.668, 11.971], [7.773, 0.113, 8.089], [3.439, 0.969, 9.579], [8.379, 9.39, 5.918], [8.434, 8.292, 15.269], [7.14, 9.61, 6.975], [4.124, 10.233, 6.725], [3.674, 7.267, 7.496], [1.822, 4.549, 16.368], [10.28, 2.947, 6.325], [0.896, 7.793, 11.146], [9.022, 9.543, 11.794], [3.16, 1.395, 14.116], [7.88, 1.819, 10.987], [4.052, 4.659, 14.784], [0.056, 8.493, 7.381], [9.87, 8.713, 5.928], [2.496, 4.28, 14.957], [3.852, 0.785, 15.381], [0.387, 6.64, 12.144], [2.2, 2.666, 14.525], [9.643, 4.726, 13.385], [10.331, 8.981, 11.001], [9.252, 5.818, 6.378], [8.962, 2.128, 6.863], [4.586, 1.662, 10.431], [9.247, 7.092, 15.934], [9.746, 4.379, 5.734], [3.961, 7.389, 9.091], [6.796, 8.162, 7.639], [7.65, 5.815, 6.783], [4.055, 0.388, 8.218], [0.745, 3.134, 7.64], [2.592, 10.397, 10.432], [5.041, 6.825, 22.047], [8.29, 5.8, 16.197], [3.255, 2.944, 19.393], [8.328, 5.828, 18.334], [5.04, 2.941, 23.52], [8.48, 0.649, 18.164], [3.29, 4.237, 23.15], [10.141, 3.281, 19.472], [1.541, 2.941, 23.523], [6.792, 9.488, 23.148], [10.291, 0.458, 21.762], [6.79, 2.987, 21.566], [6.161, 2.592, 15.311], [5.043, 8.193, 23.518], [5.04, 0.133, 23.572], [6.772, 7.332, 17.95], [3.289, 2.986, 21.565], [5.084, 6.135, 18.228], [3.291, 9.487, 23.148], [8.437, 1.803, 19.934], [6.788, 4.237, 23.15], [1.528, 5.534, 18.202], [5.155, 7.005, 19.913], [1.182, 6.781, 19.774], [3.291, 0.459, 21.758], [9.763, 7.411, 17.482], [8.539, 6.823, 22.048], [10.294, 8.237, 21.562], [1.292, 9.517, 19.258], [8.429, 4.34, 19.756], [10.291, 9.485, 23.149], [1.934, 1.515, 19.924], [3.292, 5.71, 21.761], [6.603, 10.097, 17.81], [5.074, 2.314, 19.991], [1.54, 6.823, 22.046], [1.511, 4.028, 19.563], [6.958, 2.04, 17.736], [7.131, 3.832, 13.77], [8.541, 8.192, 23.519], [8.54, 0.134, 23.577], [6.595, 8.727, 19.455], [2.008, 7.48, 17.31], [3.376, 9.256, 17.413], [10.292, 2.985, 21.568], [5.484, 0.922, 16.685], [10.321, 8.286, 19.42], [6.849, 3.079, 19.472], [10.112, 1.945, 18.068], [5.042, 1.574, 22.047], [3.292, 8.236, 21.563], [1.54, 5.383, 23.573], [5.04, 5.383, 23.575], [8.337, 10.241, 14.892], [1.541, 1.573, 22.05], [8.542, 2.942, 23.523], [3.579, 4.814, 18.464], [6.455, 4.718, 18.282], [8.537, 5.383, 23.576], [6.789, 5.709, 21.76], [8.616, 9.555, 19.368], [6.794, 8.238, 21.562], [1.54, 8.191, 23.517], [6.793, 0.461, 21.76], [1.542, 0.132, 23.575], [3.079, 10.345, 19.293], [10.29, 4.237, 23.152], [3.76, 1.398, 18.025], [4.9, 9.707, 19.77], [8.577, 7.032, 19.915], [8.543, 1.574, 22.051], [10.288, 5.709, 21.762], [6.395, 10.442, 15.168], [2.286, 4.64, 9.46], [6.157, 5.36, 15.481], [3.124, 8.041, 17.167], [10.154, 4.848, 18.082], [2.333, 0.278, 13.173], [5.994, 8.259, 15.754], [4.118, 7.273, 16.729], [0.828, 1.972, 16.302], [4.396, 4.523, 12.599], [4.552, 10.093, 12.057], [7.147, 2.696, 14.546], [10.465, 6.754, 14.866], [8.12, 1.926, 14.399], [4.009, 6.988, 13.843]]}, "run_times": ["melt and quench of 2 cells with the learned potential PET-MAD, 64 runs (159 atoms): 2,135 to 7,452 s each on 4 vCPUs (AMD EPYC, Intel Xeon).", "r²SCAN relaxation, 126 runs (159 atoms): 114 to 886 s each on 16 vCPUs (AMD EPYC, Intel Xeon).", "HSE06 single point, 4 runs (159 atoms): 567 to 666 s each on 16 vCPUs (AMD EPYC, Intel Xeon)."]}